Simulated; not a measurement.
{"formula": "Zr5CoSn3", "space_group": "P6_3/mcm", "property": "orbital make-up of the electronic states", "method": {"name": "r²SCAN, with Löwdin's projections of the states", "program": "our DFT code", "known_error": "In our tests on 61 crystals, our DFT code and VASP agreed within 0.05 eV on a centre and 1 point on a share nine times in ten, but another choice of orbitals often changes a share by 10 to 60% of itself, and typically moves a centre by 0.1 eV, or by 0.3 for an early metal's d and 0.7 for a metal's p."}, "notes": ["Our DFT code projects the states on free atoms' orbitals, made orthogonal by Löwdin's method, and our own script averages over energy, so counts and shares are approximate.", "A shell's centre is the mean energy of the middle 80% of its filled states, over all its element's atoms, and its marks are the means around their 10% and 90% points. Its count includes its share of the bonds, so a formally empty shell has one too.", "Energies are from the Fermi level, and states are counted down to −12 eV, or −17 for Zr 4d, Sn 5s and Sn 5p. A shell may have gaps between its marks, so its centre is a mean and needn't be a level. Weight in a distant band can pull a mark far out, and the centre too.", "Densities of states are of both spins, and are converged to about 5%, except beside narrow peaks and in dips. Those at the Fermi level are averaged over about 0.1 eV, so beside a steep edge they take in its tail.", "The rest of the states lies in shells that aren't named, such as most elements' outer s, or in no orbital, as between the atoms. Most metals' empty p shells aren't projected on, so their neighbours' counts and shares take in part of that weight.", "These states are calculated without spin–orbit coupling, which would split Sn 5p.", "The remaining notes are on the crystal's structure and ground state.", "r²SCAN puts the magnetic metals Cr, Fe and Co too low in energy beside many of their compounds, so one that has been made can seem unstable, most of all where that element is among its competing phases.", "r²SCAN can give a metal moments that are too large, or that the real one lacks, and can choose the wrong order."], "structure": {"cell": {"a": 8.66, "c": 5.847}, "sites": [["Zr", "4d", "1/3", "2/3", 0], ["Zr", "6g", 0.2526, 0, 0.25], ["Co", "2b", 0, 0, 0], ["Sn", "6g", 0.6075, 0, 0.25]], "relaxed_in": "r²SCAN", "starting_structure": "a guess, made by putting other elements into a known structure and scaling its cell"}, "values": {"filled_shells": {"Zr 4d": {"electrons_per_atom": 3.2, "centre_eV": -1.75, "lower_mark_eV": -4.8, "upper_mark_eV": -0.3}, "Co 3d": {"electrons_per_atom": 7.7, "centre_eV": -2.58, "lower_mark_eV": -3.7, "upper_mark_eV": -1.1}, "Sn 5s": {"electrons_per_atom": 1.3, "centre_eV": -7.8, "lower_mark_eV": -8.9, "upper_mark_eV": -4.9}, "Sn 5p": {"electrons_per_atom": 3.0, "centre_eV": -2.62, "lower_mark_eV": -4.7, "upper_mark_eV": -1.0}}, "states_at_the_fermi_level_per_eV_per_atom": 0.73, "mean_states_per_eV_per_atom_in_ranges_from_the_fermi_level": {"−1.5 to 0 eV": 0.82, "−0.3 to 0 eV": 0.77, "0 to 0.3 eV": 0.68, "0 to 1.5 eV": 0.6}, "shares_at_the_fermi_level_percent": {"Zr 4d": 73, "Co 3d": 12, "Sn 5p": 7, "Sn 5s": 1, "the rest": 7}, "states_at_the_fermi_level_per_eV_per_atom_of_its_element": {"Zr 4d": 0.96, "Co 3d": 0.82, "Sn 5s": 0.013, "Sn 5p": 0.15}}, "ground_state": {"method": "r²SCAN", "program": "our DFT code", "energy_above_hull_meV_per_atom": 1, "magnetic_order": "ferromagnetic"}, "notes_on_the_results": {"notes": ["Within 1.5 eV of the Fermi level the density of states, per eV and atom and averaged over about 0.1 eV, is highest (1.01) at −1.15 eV. Within 1.5 eV of the Fermi level it is lowest (0.38) at +1.00 eV."]}, "run_times": {"this_property": ["Our DFT code, r²SCAN single point with density of states (18 atoms, 150 k-points, 891-point k-mesh for the density of states, spin-polarised): 2.6 min on 16 vCPUs (Intel Xeon)."]}}